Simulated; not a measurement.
{"material": "amorphous Si₅₀Bi₃₉Hf₁₁ oxide", "nominal_atomic_percent": {"Bi": 13.9, "Hf": 3.92, "O": 64.35, "Si": 17.83}, "how_its_cells_were_made": "The learned potential PET-MAD-S 1.6 cooled 6 melts of about 101 atoms (starting temperature 3900 to 4300 K) at 85 to 95 K/ps, with its pressure corrected to DFT's, to 45% of their starting temperature, and then to 300 K in a few ps. VASP, in r²SCAN+rVV10 without spin, then relaxed each glass's atoms and volume at 0 K. Springs kept the hot anions from pairing. So fast a quench leaves more disorder than a real glass has, and the composition may really crystallise or unmix.", "cell": "Number 6 of 6. One cell's values scatter about the glass's.", "atoms_in_the_cell": {"Bi": 14, "Hf": 4, "O": 65, "Si": 18}, "structure": {"method": "A learned potential's quench, last relaxed in r²SCAN+rVV10 by our DFT code.", "cubic_cell_side_angstrom": 11.501, "positions_angstrom": {"Bi": [[7.91, 5.63, 0.85], [10.62, 8.0, 6.76], [3.34, 11.07, 7.49], [11.21, 0.27, 1.54], [8.45, 1.4, 10.06], [0.2, 11.21, 5.71], [5.63, 5.43, 9.91], [3.21, 7.15, 7.14], [8.53, 8.24, 9.86], [0.65, 7.97, 0.2], [9.87, 4.6, 7.89], [4.83, 0.26, 2.21], [6.29, 2.09, 7.08], [1.69, 3.24, 6.7]], "Hf": [[0.14, 10.22, 9.16], [10.61, 3.64, 4.23], [8.05, 10.46, 7.05], [2.28, 2.79, 11.25]], "O": [[0.96, 10.37, 11.19], [1.04, 9.92, 7.35], [6.0, 4.96, 0.38], [3.97, 9.19, 8.43], [8.78, 2.91, 4.73], [8.0, 3.3, 2.23], [1.33, 2.39, 8.69], [3.5, 9.66, 10.98], [0.43, 1.98, 11.05], [10.19, 2.89, 9.17], [7.73, 6.23, 10.25], [11.04, 3.59, 6.27], [3.24, 10.47, 2.65], [7.27, 8.6, 7.51], [9.52, 7.81, 2.94], [8.56, 11.19, 5.31], [7.81, 0.98, 3.15], [3.73, 3.35, 3.57], [4.39, 2.73, 6.06], [6.18, 2.71, 4.14], [1.16, 3.46, 4.14], [2.21, 6.16, 5.44], [9.15, 3.94, 0.12], [2.87, 5.48, 8.37], [9.95, 9.8, 7.84], [10.62, 2.92, 2.35], [1.76, 4.59, 10.6], [1.64, 1.14, 6.15], [6.49, 2.67, 9.27], [5.75, 11.04, 3.92], [10.76, 8.67, 10.19], [2.33, 5.5, 2.88], [10.81, 0.5, 9.25], [6.33, 8.66, 5.05], [2.9, 8.01, 3.59], [8.38, 8.24, 0.63], [2.12, 11.2, 9.28], [1.37, 10.05, 4.46], [0.34, 5.15, 8.34], [10.97, 6.44, 1.26], [9.44, 1.33, 0.79], [4.66, 7.32, 10.24], [2.92, 0.73, 0.14], [0.48, 7.21, 3.66], [8.05, 10.86, 10.82], [5.96, 10.39, 1.13], [5.98, 10.83, 6.53], [7.41, 6.35, 5.82], [9.59, 6.91, 8.16], [4.16, 2.9, 10.5], [2.12, 3.16, 1.64], [8.01, 0.54, 8.14], [6.69, 4.23, 7.11], [10.51, 9.73, 1.35], [5.27, 5.01, 4.95], [5.83, 0.75, 10.87], [4.65, 1.13, 8.49], [3.9, 9.75, 5.22], [1.39, 7.13, 9.84], [5.18, 6.46, 7.14], [5.96, 9.63, 10.09], [8.92, 8.53, 5.62], [10.15, 5.42, 3.69], [8.33, 10.03, 2.79], [10.33, 0.17, 3.53]], "Si": [[2.83, 9.6, 3.94], [10.68, 6.69, 2.83], [7.44, 7.94, 6.01], [7.69, 2.51, 3.62], [4.51, 8.88, 9.94], [2.47, 10.92, 10.86], [4.85, 3.47, 4.7], [5.53, 10.08, 5.15], [1.55, 5.58, 9.36], [9.37, 2.89, 1.32], [6.48, 10.74, 11.16], [5.19, 1.86, 9.86], [2.0, 6.7, 3.94], [11.49, 1.99, 9.49], [6.11, 5.47, 6.27], [9.14, 8.98, 1.86], [8.74, 11.29, 3.71], [2.29, 3.88, 3.05]]}}, "density": {"method": "The volume that VASP's r²SCAN+rVV10 gave after the learned potential's quench.", "known_error": "It was 4% from the measured density (root mean square) in 45 oxide glasses and dense films.", "g_per_cm3": 5.66}, "thermal_conductivity": {"method": "Calculated by the harmonic theory of Allen and Feldman, in r²SCAN+rVV10 without spin, by our plane-wave PAW DFT code. That relaxed the cell's atoms again at its volume, to 0.003 eV/Å, and found its force constants by perturbation theory, at 500 eV and Γ. They were interpolated to 4×4×4 wavevectors, with the long-ranged forces of the Born charges. A mode's diffusivity sums its couplings to the others by the heat flux, and we gave that sum's delta function a Gaussian's standard deviation of 1.2 meV, which is four spacings of the lower half of the modes. The modes have Bose–Einstein statistics, and the structure is frozen at every temperature. Anharmonicity, the long free paths of sound waves, any electrons' heat and a film's interfaces are left out.", "known_error": "It usually reads low, and it failed its check on films. For about 55 bulk oxide glasses at room temperature, it gave a median 0.8 of the measured value, and 0.65 to 1.1 for eight in ten. About a quarter of those were measured as diffusivities, which we multiplied by our own heat capacities. For 19 oxide and nitride films the median was 0.8 too, but that range was 0.5 to 1.6, and it predicted the changes between one laboratory's films no better than assuming none. In–Zn and In–Ga–Zn oxides read 0.45 to 0.75, and no oxide of Hf or Zr could be checked. Other temperatures are nearly unchecked, and the cold values can be much lower still, as Si₃N₄'s was at 100 K.", "cautions": ["Some of these results are doubtful; see the notes after them."], "at_300_k_w_per_m_k": 0.49, "along_x_y_and_z_at_300_k_w_per_m_k": [0.483, 0.552, 0.436], "by_temperature_w_per_m_k": {"100 K": 0.285, "150 K": 0.363, "200 K": 0.418, "250 K": 0.459, "300 K": 0.49, "400 K": 0.533, "500 K": 0.56, "600 K": 0.577}, "notes_on_the_results": {"cautions": ["In this cell, some interpolated modes away from Γ are imaginary, and are left out."]}}, "dielectric_response": {"method": "Perturbation theory in r²SCAN+rVV10 by our DFT code, on a shifted 2×2×2 mesh, with the ions' part from the harmonic modes at Γ. One soft mode can dominate that part in a cell.", "known_error": "These weren't themselves checked against measurements. In 356 oxide cells both constants were a median 2% above those of a method in VASP, whose static constant erred by about 25% against measured oxides. That one was 1.6 to 1.8 times too high for five of nine films with much La or Zr, and only 0.4 to 0.6 of the four highest measured constants, those of Nb₂O₅, SrTa₂O₆, LaLuO₃ and a bismuth borate.", "electronic_dielectric_constant": 3.43, "static_dielectric_constant": 13.4, "mean_born_charges_e": {"Bi": 3.77, "Hf": 4.59, "O": -2.04, "Si": 3.41}}, "run_times": ["r²SCAN+rVV10 relaxation, perturbation theory with a field and Allen–Feldman sums in our DFT code (101 atoms): 619 s on 16 vCPUs (AMD EPYC)."]}